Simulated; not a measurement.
{"formula": "Cs2MnSiO4", "space_group": "Cmc2_1", "property": "magnetocrystalline anisotropy and orbital moments", "method": {"name": "r²SCAN with spin–orbit coupling, in the projected form, by second variation, without the spins' canting", "program": "dft", "known_error": "On insulators with first-row d³ or high-spin d⁵ ions in our tests, it missed the measured anisotropy by up to 0.35 meV per magnetic atom. On eight of those in the DFT code, second variation missed by up to 0.13 meV, which was half of that crystal's measured value, and gave the wrong sign for one with a tiny anisotropy. r²SCAN has no unique form for spins that can tilt. On 60 random magnets with small cells, in the DFT code but with older PAW data and coarser k-meshes, the spin–orbit part in its multicollinear form, which we trust less, differed from the projected form's by a median of 21%, and had the other sign for 6."}, "notes": ["These values belong to the calculated collinear order, which may well not be the real one, and another order would have others.", "In the calculated order, spins are opposed in all of the Mn–Mn pairs at 5.19 Å and in none at 5.96 Å. The real crystal's pattern can be another.", "The anisotropy is for 0 K, and includes the dipolar energy. We haven't tested the orbital moments against measurements.", "An element's sites are numbered as they come in the structure.", "The remaining notes are on the crystal's structure and ground state.", "In our tests on oxides of divalent Mn or Ni, the gap in r²SCAN with a U was mostly too narrow, by up to 1.8 eV.", "r²SCAN+U can choose the wrong magnetic order, or give one to a crystal that really has none."], "caution": "Some of these results are doubtful; see the notes after them.", "structure": {"cell": {"a": 5.955, "b": 12.579, "c": 8.212}, "sites": [["Cs", "4a", 0, 0.0776, 0], ["Cs", "4a", 0, 0.4099, 0.1446], ["Mn", "4a", 0, 0.2057, 0.4197], ["Si", "4a", 0, 0.3064, 0.7076], ["O", "4a", 0, 0.1771, 0.6716], ["O", "4a", 0, 0.3577, 0.522], ["O", "8b", 0.2229, 0.3455, 0.8067]], "relaxed_in": "r²SCAN+U (U = 1.7 eV on Mn)", "starting_structure": "a calculated one from the Open Quantum Materials Database"}, "values": {"anisotropy_constant_MJ_per_m3": 0.023, "anisotropy_energy_meV_per_magnetic_atom": 0.022, "easy_axis": "b", "hard_axis": "a", "direction_is_clear_of_the_known_error": false, "orbital_moments_μB": {"spins along b": {"Mn": 0.002}, "spins along c": {"Mn": 0.001}}}, "ground_state": {"method": "r²SCAN+U", "program": "dft", "energy_above_hull_meV_per_atom": 0, "magnetic_order": "antiferromagnetic"}, "notes_on_the_results": {"notes": ["Spin–orbit coupling is added to the collinear state by second variation. In r²SCAN the spin moments within atomic spheres are Mn ±3.93, O1 ±0.05, O2 ±0.05, O3 ±0.05 μB. This calculation leaves out the U, so its moments and gap differ from the ground state's. Without spin–orbit coupling, and on a rough k-mesh, the gap is about 2.7 eV.", "The easiest direction comes out as b. Spins along c cost 0.0224 meV per magnetic atom more, and along a, the hardest, 0.0270. The barrier between the first two is K = 0.0233 MJ/m³, to within about 0.0017 from the k-points and their smearing. K is less than semilocal functionals usually miss by in an insulator, so which direction is easier isn't settled.", "In meV per magnetic atom, the energy along c less that along b is made of −0.0059 from spin–orbit coupling in second variation and +0.0283 from the dipolar fields between the atoms (without a sample's shape). Half the change in each element's spin–orbit energy is Cs −0.0040, Mn −0.0089, Si +0.0005, O +0.0061. That splits what two elements cause together equally between them, and would add up to the first part if second order were exact.", "Orbital moments are means over a site's atoms, projected on orthogonalised (Löwdin) atomic orbitals, in second variation, and positive where parallel to the atom's spin.", "The dipolar part is summed over the spin density of the run without spin–orbit coupling. It leaves out each atom's field on itself, taking an atom to be all the points that lie nearest to it. With touching spheres as the atoms, it would be +0.0396 meV per magnetic atom, in place of +0.0283.", "In its projected form, r²SCAN sees the spin density only along the direction that is being tested, so a tilt of the spins away from that direction has no exchange field. Symmetry lets the spins cant when they lie along some of these directions. The projected form leaves out the energy of that canting, which can exceed the whole anisotropy, and reverse its sign. Second variation in the multicollinear form, which includes canting but can also give an ion a false anisotropy, above all one of spin ½, would make the whole energy along c less that along b +0.0194 meV per magnetic atom, in place of +0.0224.", "The finest k-mesh has 360 points, with a smearing of 0.05 eV. The directions are compared by their free energies at that smearing. The PAW data and the cutoff, of 594 eV, are the defaults of the DFT code."]}, "run_times": {"this_property": ["r²SCAN single point (16 atoms, 45 k-points, spin-polarised): 43 s on 4 vCPUs (Intel Xeon).", "NumPy and SciPy, dipolar sum over the spin density: 19 s on 4 vCPUs (Intel Xeon).", "r²SCAN single point with force-theorem magnetic anisotropy, continued from the converged state, 2 runs (16 atoms, 45 k-points, 360-point k-mesh for the non-self-consistent bands, spin-polarised): 6.3 to 7.7 min each on 4 vCPUs (Intel Xeon).", "Together these used 60 vCPU-minutes."]}}